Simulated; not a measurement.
{"formula": "ZnSnAs2", "space_group": "P-4m2", "property": "band gap under pressure", "method": {"name": "r²SCAN+rVV10, from cells of slightly less and more volume with the shape and atoms relaxed, at 0 K", "program": "dft", "known_error": "In our tests of r²SCAN on nine mostly stiff crystals without moments, the gap's dE/d ln V was on average 1.0 eV from the measured one and its dE/dP 7 meV per GPa, though a soft crystal's error per GPa can be many times that."}, "notes": ["The remaining notes are on the crystal's structure and ground state.", "The ground state's two gaps alone don't show whether spin–orbit coupling has inverted the bands."], "caution": "Some of these results are doubtful; see the notes after them.", "values": {"gap_slope_with_pressure_meV_per_GPa": 68.0, "gap_slope_with_log_volume_eV": -4.45, "least_direct_gap_slope_with_log_volume_eV": -4.45, "hydrostatic_bulk_modulus_GPa": 65.4}, "measured": ["Measured on ZnSnAs2 (I-42d): pressure slope of the gap 82 meV/GPa (absorption)."], "structure": {"cell": {"a": 4.143, "c": 5.81}, "sites": [["Zn", "1a", 0, 0, 0], ["Sn", "1c", 0.5, 0.5, 0.5], ["As", "2g", 0, 0.5, 0.2244]], "relaxed_in": "r²SCAN+rVV10", "starting_structure": "a calculated one from the Materials Project"}, "ground_state": {"method": "r²SCAN+rVV10", "program": "dft", "energy_above_hull_meV_per_atom": 0, "band_gap_eV": 0.15, "band_gap_with_spin_orbit_eV": 0.06, "magnetic_order": "none"}, "notes_on_the_results": {"notes": ["With 1% less and more volume (steps of 0.01 in ln V), and the shape and atoms relaxed, the pressure changes by +0.67 and −0.64 GPa, which is a bulk modulus of 65.4 GPa. Each 1% of volume changes a by 0.33% and c by 0.34%.", "The r²SCAN+rVV10 gap changes by +44 meV when squeezed and by −44 meV when stretched, so dE/d ln V is −4.45 eV and dE/dP is 68.0 meV per GPa.", "The gap stays direct, so the least direct gap has nearly the same slope.", "Spin–orbit coupling more than halves the gap in r²SCAN+rVV10, so these values, which leave it out, may be far off.", "The remaining notes are on the crystal's structure and ground state.", "In r²SCAN+rVV10, a gap as narrow as this crystal's is often half the real one, or less."]}, "run_times": {"this_property": ["r²SCAN+rVV10 relaxation in a fixed cell, 5 runs (4 atoms, 392 k-points): from 6 s (1 step) to 15 s (3 steps) on 4 vCPUs, summing to 49 s.", "r²SCAN+rVV10 single point with band energies, 3 runs (4 atoms, 216 k-points, bands at 138 k-points): 7 to 12 s each on 4 vCPUs (AMD EPYC), summing to 30 s.", "Together these used 5.3 vCPU-minutes."]}}